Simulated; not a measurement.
{"property": "migration barrier of a dopant or an impurity", "host": "Ru", "host_structure": "hcp", "guest": "In", "defect": "In on a site of Ru, paired with a vacancy of Ru", "definition": "The highest point of the lowest path that was found on which the guest can travel without end in at least one direction, counted from the defect's lowest form (a form is a relaxed local minimum). As for diffusion in equilibrium, the path needn't pass through that form, though a guest that starts there has to get out of it first. Only paths on which the vacancy stays within 3.8 Å of the guest's site count, so the path has any way that the vacancy needs round the guest as well as their exchange. It leaves out the energy to form the vacancy.", "method": "Plane-wave PAW DFT in our DFT code, on the host's r²SCAN lattice, with the supercell fixed and all atoms free. Forms were relaxed from many starts and joined by climbing-image elastic bands, in r²SCAN at 420 eV, in 96 sites with 2×2×2 k-points. In all it took 8 relaxations and 17 bands in r²SCAN. r²SCAN's barrier is from single points on the deciding structures, at 520 eV with 4×4×4 k-points. It has no spin polarisation. There is no zero-point, thermal, spin–orbit or added dispersion term.", "known_errors": "r²SCAN missed 10 measured activation energies of solutes in Cu and Al by 0.23 eV on average (at worst 0.56 too low). No other host was checked. The search can miss a lower form or path. A second one, with other random starts and twice the effort, moved 3 of 97 barriers by over 0.1 eV. VASP, on the same structures, came within 0.02 eV of 18 r²SCAN barriers of closed-shell defects in hosts with a gap, on average, and 0.11 at worst.", "migration_barrier_eV": {"r2SCAN": 2.58}, "r2SCAN_barrier_is_for_travel": "in all three dimensions, to within about 0.05 eV", "highest_hop_in_which_the_guest_moves": {"top_over_the_lowest_form_eV": {"r2SCAN": 0.92}, "top_over_its_own_lower_end_in_r2SCAN_as_relaxed_eV": 0.89}, "diffusion_by_thermal_vacancies": {"about": "The activation energy is the formation energy, less the binding (positive if they attract), plus the migration barrier, all in r²SCAN.", "r2SCAN_vacancy_formation_eV": 2.89, "r2SCAN_binding_of_the_lowest_pair_eV": 0.57, "r2SCAN_activation_energy_eV": 4.89}, "directions": {"about": "These are r²SCAN's as relaxed, and those by extent count from form A. Directions and planes are in the conventional cell, and stand for their equivalents, which together may span more dimensions than one path does. All but the lowest had a lighter search, and so are upper bounds.", "r2SCAN_barriers_by_extent_of_travel_eV": {"within the (0 0 1) plane": 2.55, "in all three dimensions": 2.63}}, "path": {"about": "Structures and energies here are r²SCAN's as relaxed, before the final single points, and energies count from form A. A letter stands for all of a form's copies by symmetry, and a hop may be taken either way. Up to five of the lowest forms are listed, with those on the path. Other atoms than those named may lie well off their sites.", "forms": {"A": {"r2SCAN_energy_eV": 0.0, "is": "In on a site of Ru, with a site of Ru empty 2.6 Å from its own. Nearest to the guest are 11 Ru at 2.67 to 2.83 Å."}, "B": {"r2SCAN_energy_eV": 0.12, "is": "In on a site of Ru, with a site of Ru empty 2.7 Å from its own. Nearest to the guest are 11 Ru at 2.68 to 2.92 Å."}, "C": {"r2SCAN_energy_eV": 0.59, "is": "In on a site of Ru, with a site of Ru empty 3.8 Å from its own. Nearest to the guest are 12 Ru at 2.71 to 2.77 Å."}}, "hops": [{"hop": 1, "between": ["A", "B"], "largest_moves": "Ru by 2.8 Å", "r2SCAN_energies_along_it_eV": [0.0, 0.48, 1.98, 2.63, 2.22, 1.38, 0.62, 0.17], "is_the_highest": true}, {"hop": 2, "between": ["A", "A"], "largest_moves": "In by 2.3 Å", "r2SCAN_energies_along_it_eV": [0.0, 0.23, 0.72, 0.89, 0.69, 0.22, 0.0]}], "a_sequence_of_hops_that_repeats": [1, 1, 2], "at_the_highest_saddle": "Nearest to the guest are 11 Ru at 2.59 to 2.83 Å."}, "r2SCAN_as_relaxed_by_sites_in_the_supercell_eV": {"96": 2.55}, "structures": {"about": "The cells are the host's r²SCAN ones. The atoms are those within 4.5 Å of the guest, in Å from it, as r²SCAN relaxed them. The saddle needn't lie beside the lowest form.", "space_group": "P6_3/mmc (194)", "conventional_cell_ang": [[2.704, 0.0, 0.0], [-1.352, 2.342, 0.0], [0.0, 0.0, 4.261]], "supercell_ang": [[10.817, 0.0, 0.0], [-5.408, 9.368, 0.0], [0.0, 0.0, 12.784]], "lowest_form": ["In 0.00 0.00 0.00", "Ru -1.49 -0.74 2.08", "Ru -0.10 1.67 2.08", "Ru 1.32 -2.35 -0.16", "Ru 2.70 0.03 -0.16", "Ru -1.45 -2.34 -0.12", "Ru 1.31 2.42 -0.12", "Ru 1.29 -0.75 -2.32", "Ru -1.45 -0.74 -2.31", "Ru -0.08 1.62 -2.31", "Ru -2.83 0.05 -0.14", "Ru -1.46 2.42 -0.14", "Ru -0.08 -3.07 1.99", "Ru 2.62 1.60 1.99", "Ru -2.79 1.61 1.99", "Ru -0.08 -3.07 -2.26", "Ru 2.62 1.61 -2.26", "Ru -2.78 1.61 -2.27", "Ru -0.06 0.04 4.12", "Ru -0.08 0.04 -4.39", "Ru 2.61 -3.07 2.00", "Ru 3.96 -0.73 2.00"], "highest_saddle": ["In 0.00 0.00 0.00", "Ru 1.53 -1.74 1.16", "Ru 0.03 1.55 -2.18", "Ru 0.03 1.51 2.24", "Ru -1.35 -0.88 -2.17", "Ru -1.30 -0.90 2.21", "Ru -1.37 2.35 0.02", "Ru 1.42 -0.88 -2.15", "Ru -2.73 -0.07 0.03", "Ru 1.43 2.32 0.04", "Ru -1.31 -2.46 0.05", "Ru 2.83 0.00 -0.03", "Ru -2.67 1.49 -2.10", "Ru -2.67 1.48 2.17", "Ru 2.73 1.51 -2.11", "Ru 2.74 1.48 2.16", "Ru 0.06 -3.17 -2.09", "Ru -0.05 -3.28 2.23", "Ru 0.05 -0.08 -4.22", "Ru 0.06 -0.10 4.30"]}, "warnings_in_any_run_including_those_set_aside": {"cutoff_below_recommended": "The cutoff of 420 eV is below the recommended 500 eV.", "neb_end_point": "The last end point has a residual force of 0.162 eV/Å, so the barrier from this end point is underestimated."}, "run_times": ["a stretch of the search, which is many r²SCAN relaxations and elastic bands, in our DFT code, 2 runs (95 atoms): 4,150 to 6,147 s each on 16 vCPUs (AMD EPYC).", "r²SCAN single point, at the higher cutoff and on the finer mesh, in our DFT code, 7 runs (95 atoms): 267 to 305 s each on 16 vCPUs (AMD EPYC).", "r²SCAN relaxation and single point of a cell without the pair, in our DFT code, 3 runs (95 to 96 atoms): 323 to 405 s each on 16 vCPUs (AMD EPYC)."]}